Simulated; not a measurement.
{"formula": "EuPd2Ge", "space_group": "Pnma", "property": "altermagnetism and spin splitting", "method": {"name": "r²SCAN", "program": "The DFT code and BoltzTraP2 26.3.1", "known_error": "Its classing of a given order agreed with a second analysis for all 137 antiferromagnets in our tests, and r²SCAN overstated the largest splitting by 40% in the one metal that we set against photoemission (Yang et al., arXiv:2405.12575)."}, "notes": ["The remaining notes are on the crystal's structure and ground state.", "r²SCAN puts Eu's filled 4f levels too high, which narrows the gap of a compound of divalent Eu or closes it, and its volume can be 5% too small. It also binds trivalent Eu too weakly, by about 0.6 eV for each Eu atom beyond its usual error, in our test against measurement.", "r²SCAN can choose the wrong magnetic order in a metal."], "caution": "Some of these results are doubtful; see the notes after them.", "structure": {"cell": {"a": 7.695, "b": 7, "c": 5.726}, "sites": [["Eu", "4c", 0.0283, 0.25, 0.1398], ["Pd", "8d", 0.169, 0.0543, 0.5945], ["Ge", "4c", 0.3728, 0.25, 0.8566]], "relaxed_in": "r²SCAN", "starting_structure": "a calculated one from the Materials Project"}, "values": {"is_altermagnet": true, "largest_spin_moment_within_a_sphere_μB": 6.71, "wave_type": "d", "mean_splitting_in_the_top_1_eV_of_filled_states_eV": 0.01, "mean_splitting_in_the_bottom_1_eV_of_empty_states_eV": 0.037, "largest_splitting_in_those_filled_states_eV": 0.148, "largest_spin_polarisation_of_a_current_percent": null, "is_clearly_below_other_sorts_of_order": false, "best_other_order_less_best_altermagnet_meV_per_magnetic_atom": 0.0}, "ground_state": {"method": "r²SCAN", "program": "dft", "energy_above_hull_meV_per_atom": 0, "magnetic_order": "antiferromagnetic", "kind_of_order_is_decided_in_this_method": false}, "notes_on_the_results": {"notes": ["In the calculated order, spins are parallel out to 3.87 Å, and opposed in all of the Eu–Eu pairs at 4.05 Å and in none at 5.43 Å. The real crystal's pattern can be another.", "It is an altermagnet, of d-wave type. No translation or inversion takes one spin's atoms to the other's, but a twofold screw rotation does. So the two spins' bands are split, with a sign that changes across two surfaces through Γ. Of the orders that were searched, the best that isn't an altermagnet lies within 4 meV per Eu of it, which is too close to rank. An order that alternates from cell to cell is no altermagnet. For each of the 7 distinct ways to double the cell, the one that is most like this order was also run, with no atom moved from this order's own relaxed structure. The lowest of those, which alternates across the (100) planes, lies within 4 meV per Eu of it, which is too close to rank. The energy that is given for the best other order counts the lowest of the doubled cells too.", "The splittings leave out spin–orbit coupling, and are between each band and the same band of the other spin at its k-point. A mean splitting is over a mesh of 251 k-points that is skewed to keep off the planes where symmetry allows no splitting. The largest splitting found in the top 1 eV of the filled states is 0.15 eV, between −0.01 and +0.14 eV from the Fermi level, at a point near k = (0.14, 0.06, 0.06). Bands are paired in order of energy, which understates a splitting where they cross. By BoltzTraP2, at 300 K and with one relaxation time for both spins, a current is polarised by 2% at most, which is less than the k-mesh resolves. Here k is in the reciprocal axes of the conventional cell.", "The remaining notes are on the crystal's structure and ground state.", "The magnetic order is undecided, since the lowest states are too close to rank with confidence."]}, "run_times": {"this_property": ["r²SCAN single point with band energies (16 atoms, 300 k-points, bands at 125 k-points, spin-polarised): 78 s on 16 vCPUs (AMD EPYC).", "BoltzTraP2, band interpolation and Boltzmann transport for one spin (16 atoms, 22 bands, 200 irreducible k-points): 3 s on 16 vCPUs (AMD EPYC).", "r²SCAN single point, 8 runs (spin-polarised): from 25 s (16 atoms, 128 k-points) to 68 s (32 atoms, 4×4×4 k-mesh) on 16 vCPUs (AMD EPYC), summing to 6.5 min.", "Together these used 2.1 vCPU-hours."]}}